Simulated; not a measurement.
{"material": "amorphous SiO₂/largely crystalline HfO₂ with an oxide layer of 50% Ca and 50% Y", "family": "dipole layers between amorphous silica and largely crystalline hafnia", "design": {"dopant": "Ca", "codopant": "Y", "share": 50}, "added_cations_1e14_per_cm2": {"Ca": 3.63, "Y": 3.63}, "method": "Learned potentials made this structure. NEP89 quenched the two films, and PET-MAD relaxed them, and then, with every mass set to 25 u, melted the middle of the stack at 5000 K, held it at 3200 K for 4.5 ps, cooled it to 1400 K in 9 ps and then to 100 K, and relaxed it. r²SCAN at 500 eV (PAW, Γ point, dipole correction) then relaxed it for up to 12 steps, towards 0.12 eV/Å. Atoms tagged 0 stayed where the potentials put them, and those tagged 2 moved as one body. The undoped stacks' and crystalline oxides' values were calculated beforehand in the DFT code, with the same PAW files. A threshold shift is the vacuum step of a blank, which is the same stack with a layer of HfO₂, less this stack's.", "check_against_measurements": "This method missed its check: for six elements, differences between mean shifts were 0.32 V off, where 0.25 was allowed and predicting no change gives 0.44. That supports a large change's direction, and not its size. The other quantities are unchecked. No measured shift was compared for Ca. Measured with Y alone, in other stacks: −0.14 V for 0.1 nm of its oxide, and −0.22 V for 0.7 nm (Zheng et al., IEEE Transactions on Electron Devices, 2022).", "limits": "There is no silicon channel, gate metal or fixed charge, and the layer was put at the interface by hand. The potentials have no explicit long-range electrostatics. PET-MAD's energies favour large dipoles more than r²SCAN's do, so it probably exaggerates differences between layers. The slab's free faces can set its gap. The melt's height is fixed by an assumed volume for each oxide, which the added thickness mostly repeats.", "note": "This is one small glass. Its step scatters from glass to glass by 0.6 to 1.2 V, depending on the layer, so only the mean of many is a prediction. A state's shares are as the DFT code divides it among the atoms, and another division would give other shares.", "zero_of_the_shifts": "The blank only adds HfO₂ to HfO₂, which should shift nothing, yet its vacuum step lies 0.26 ± 0.05 V from that of the stack with no layer, for an unknown cause. So the zero of these shifts is unsure by about that much, and those from the blank were mostly more negative than the measured ones.", "threshold_shift_of_all_cells_V": {"mean": -0.735, "standard_error": 0.08, "cells": 128, "mean_from_the_stack_with_no_layer": -0.47}, "r2SCAN": {"vacuum_step_hafnia_less_silica_eV": -1.326, "slab_gap_eV": 3.964, "highest_filled_state_shares": {"Si": 0.02, "O": 0.94, "Hf": 0.01, "Ca": 0.02, "Y": 0.01}, "lowest_empty_state_shares": {"Si": 0.0, "O": 0.39, "Hf": 0.61, "Ca": 0.0, "Y": 0.0}, "threshold_shift_V": -0.607, "largest_force_left_eV_per_angstrom": 0.098, "dopants": {"Ca": {"effective_coordination_number": 4.36, "oxygen_bond_angstrom": 2.331, "share_of_its_oxygens_on_Si": 0.5, "share_of_its_oxygens_on_Hf": 0.5}, "Y": {"effective_coordination_number": 5.71, "oxygen_bond_angstrom": 2.305, "share_of_its_oxygens_on_Si": 0.53, "share_of_its_oxygens_on_Hf": 0.53}}, "Si_O_Si_bridges": 42, "oxygens_on_one_Si": 12, "O_O_bonds": 0}, "structure_from_the_learned_potentials": {"cell_angstrom": [10.5, 10.5, 29.0], "elements": "Si O O O O Si Si O O O Si O Si O O Si Si O Si Si O O O O O O O Si O O Si O O O O O O O Si O Si Si O O Si O Si O O O O Si O O O O Si O O O Si O O Si O O Si O O Si Si Si O Hf Hf O O O O O O O O Hf O Hf O O O O O Hf O Hf O Hf O O O O O Hf Hf O O Hf Hf O O O O O Hf Hf O O O O Hf Hf O O O O Hf Hf O O O O Hf Hf O O Hf Hf O Hf Hf O O O Hf O Ca O O O Y Ca Ca O O O Y O Y Y Ca O O O", "tags": "000001011011011100101010101100101100001101100101011011011110000110100100221222121111112221212121122121112212111222111122122112111222222112212211111111111111111111", "positions_angstrom": [[2.89, 8.423, 5.893], [7.888, 6.806, 6.242], [8.286, 2.009, 7.22], [9.665, 8.575, 5.745], [4.387, 8.602, 5.318], [9.121, 1.479, 12.622], [6.776, 9.222, 8.775], [4.506, 3.85, 10.01], [3.803, 10.482, 14.712], [8.072, 8.752, 7.911], [2.501, 9.263, 10.818], [0.098, 4.545, 10.06], [1.938, 3.24, 6.96], [7.245, 10.448, 9.722], [8.736, 5.638, 13.149], [9.265, 5.435, 9.99], [1.843, 8.073, 8.434], [3.144, 2.26, 6.481], [9.688, 6.819, 12.515], [1.388, 6.0, 6.435], [5.892, 1.853, 10.681], [4.971, 0.527, 5.728], [2.406, 9.1, 12.392], [1.742, 9.541, 5.536], [8.068, 4.633, 10.778], [8.966, 5.626, 8.43], [9.48, 6.786, 10.874], [7.99, 4.395, 12.397], [0.643, 9.047, 7.893], [0.4, 2.81, 6.656], [0.536, 1.143, 10.178], [2.182, 4.626, 6.198], [4.025, 9.37, 10.298], [6.47, 4.362, 12.906], [7.006, 9.18, 5.483], [5.868, 2.868, 6.172], [1.496, 6.551, 7.967], [10.315, 5.756, 6.138], [1.86, 5.163, 12.874], [6.245, 8.071, 9.805], [8.16, 8.385, 6.317], [6.667, 0.518, 11.141], [7.654, 0.911, 12.333], [10.125, 0.452, 6.266], [8.85, 5.644, 6.806], [1.382, 2.401, 10.726], [0.329, 9.528, 6.355], [1.953, 7.95, 10.02], [4.987, 1.571, 8.232], [9.944, 0.883, 11.337], [0.74, 6.34, 12.803], [9.874, 1.693, 7.237], [1.598, 10.444, 10.204], [5.92, 9.756, 11.88], [2.157, 7.042, 5.458], [4.853, 7.336, 11.945], [5.251, 8.558, 10.994], [2.337, 4.744, 11.275], [9.365, 8.226, 13.175], [5.635, 9.435, 7.648], [4.702, 1.822, 6.639], [6.578, 3.609, 8.534], [3.113, 8.473, 7.51], [4.959, 1.013, 15.344], [8.954, 3.107, 12.779], [1.97, 3.516, 8.545], [1.55, 3.863, 10.085], [10.328, 1.296, 8.722], [8.047, 4.34, 6.342], [5.444, 2.73, 9.36], [7.188, 3.207, 7.064], [5.518, 9.542, 6.035], [3.409, 2.092, 21.854], [10.409, 0.622, 23.247], [0.573, 7.355, 16.418], [6.905, 2.092, 21.859], [5.154, 4.579, 23.624], [5.16, 7.02, 23.675], [5.223, 8.57, 20.075], [5.161, 9.829, 23.62], [3.657, 8.576, 17.731], [6.752, 8.685, 17.858], [8.438, 6.108, 19.701], [3.489, 9.509, 19.532], [2.17, 0.479, 18.795], [10.404, 5.183, 19.554], [10.406, 4.62, 21.667], [10.403, 7.343, 21.862], [10.414, 9.871, 21.663], [8.737, 9.014, 19.637], [1.662, 9.826, 23.618], [5.168, 7.157, 17.198], [3.406, 4.62, 21.669], [3.356, 4.757, 19.595], [10.407, 2.094, 21.861], [6.754, 4.922, 19.463], [1.679, 8.727, 20.07], [3.407, 7.341, 21.865], [8.655, 4.579, 23.623], [7.15, 1.093, 18.516], [6.911, 7.339, 21.856], [1.389, 2.343, 18.333], [8.39, 7.415, 18.058], [1.781, 5.87, 19.599], [1.661, 1.768, 23.671], [3.41, 0.622, 23.246], [5.178, 2.103, 18.428], [8.653, 7.024, 23.682], [4.933, 0.532, 19.633], [3.288, 5.749, 13.436], [4.946, 5.933, 19.152], [3.413, 9.866, 21.664], [6.907, 5.873, 23.251], [8.655, 3.209, 22.15], [10.412, 3.778, 18.107], [4.548, 5.494, 16.316], [5.141, 3.44, 20.064], [4.75, 2.653, 15.146], [6.906, 0.624, 23.25], [8.657, 8.459, 22.147], [8.505, 3.06, 16.227], [1.655, 4.576, 23.623], [8.661, 9.832, 23.615], [4.466, 0.894, 16.968], [8.572, 2.551, 18.106], [1.656, 8.457, 22.147], [9.087, 7.682, 16.141], [10.335, 6.773, 18.241], [0.585, 9.228, 17.478], [5.155, 1.772, 23.677], [5.156, 3.211, 22.149], [5.16, 8.457, 22.148], [1.651, 7.018, 23.677], [6.908, 9.869, 21.666], [10.402, 5.872, 23.253], [6.726, 9.879, 19.487], [1.694, 3.334, 20.079], [1.658, 3.21, 22.147], [3.404, 5.871, 23.254], [8.484, 3.548, 19.912], [8.655, 1.772, 23.676], [6.908, 4.617, 21.668], [0.167, 9.833, 19.289], [1.398, 5.632, 16.078], [0.534, 9.607, 13.482], [6.435, 0.48, 15.127], [1.597, 2.039, 16.346], [5.439, 7.921, 15.35], [2.47, 10.28, 16.509], [6.522, 4.146, 15.671], [7.427, 9.049, 14.923], [10.113, 1.209, 18.691], [1.526, 3.893, 13.777], [3.352, 3.337, 18.045], [3.716, 8.154, 14.0], [6.994, 6.074, 17.551], [4.715, 5.086, 11.758], [2.984, 4.12, 15.686], [10.349, 2.975, 15.014], [6.591, 3.523, 17.959], [9.862, 0.969, 13.938], [1.779, 8.54, 15.159]]}, "structure_after_r2SCAN": {"cell_angstrom": [10.5, 10.5, 29.0], "elements": "Si O O O O Si Si O O O Si O Si O O Si Si O Si Si O O O O O O O Si O O Si O O O O O O O Si O Si Si O O Si O Si O O O O Si O O O O Si O O O Si O O Si O O Si O O Si Si Si O Hf Hf O O O O O O O O Hf O Hf O O O O O Hf O Hf O Hf O O O O O Hf Hf O O Hf Hf O O O O O Hf Hf O O O O Hf Hf O O O O Hf Hf O O O O Hf Hf O O Hf Hf O Hf Hf O O O Hf O Ca O O O Y Ca Ca O O O Y O Y Y Ca O O O", "tags": "000001011011011100101010101100101100001101100101011011011110000110100100221222121111112221212121122121112212111222111122122112111222222112212211111111111111111111", "positions_angstrom": [[2.89, 8.423, 5.893], [7.888, 6.806, 6.242], [8.286, 2.009, 7.22], [9.665, 8.575, 5.745], [4.387, 8.602, 5.318], [9.126, 1.486, 12.582], [6.776, 9.222, 8.775], [4.49, 3.834, 9.991], [3.675, 10.412, 14.521], [8.072, 8.752, 7.911], [2.524, 9.293, 10.759], [0.016, 4.454, 10.065], [1.938, 3.24, 6.96], [7.231, 10.454, 9.711], [8.718, 5.637, 13.097], [9.229, 5.41, 9.977], [1.843, 8.073, 8.434], [3.144, 2.26, 6.481], [9.652, 6.827, 12.451], [1.388, 6.0, 6.435], [5.892, 1.853, 10.686], [4.971, 0.527, 5.728], [2.378, 9.137, 12.319], [1.742, 9.541, 5.536], [7.989, 4.659, 10.743], [8.966, 5.626, 8.43], [9.464, 6.774, 10.819], [7.955, 4.402, 12.354], [0.643, 9.047, 7.893], [0.4, 2.81, 6.656], [0.561, 1.14, 10.158], [2.182, 4.626, 6.198], [4.054, 9.386, 10.257], [6.442, 4.361, 12.888], [7.006, 9.18, 5.483], [5.868, 2.868, 6.172], [1.496, 6.551, 7.967], [10.315, 5.756, 6.138], [1.795, 5.16, 12.768], [6.26, 8.061, 9.796], [8.16, 8.385, 6.317], [6.654, 0.507, 11.134], [7.683, 0.869, 12.294], [10.125, 0.452, 6.266], [8.85, 5.644, 6.806], [1.396, 2.398, 10.72], [0.329, 9.528, 6.355], [1.975, 7.956, 10.012], [4.987, 1.571, 8.232], [9.997, 0.841, 11.34], [0.705, 6.366, 12.741], [9.874, 1.693, 7.237], [1.647, 10.468, 10.106], [5.926, 9.729, 11.87], [2.157, 7.042, 5.458], [4.81, 7.317, 11.887], [5.25, 8.546, 10.968], [2.295, 4.8, 11.175], [9.31, 8.246, 13.07], [5.635, 9.435, 7.648], [4.702, 1.822, 6.639], [6.578, 3.609, 8.534], [3.113, 8.473, 7.51], [4.816, 0.965, 15.131], [8.92, 3.11, 12.678], [1.97, 3.516, 8.545], [1.507, 3.855, 10.061], [10.328, 1.296, 8.722], [8.047, 4.34, 6.342], [5.446, 2.724, 9.357], [7.188, 3.207, 7.064], [5.518, 9.542, 6.035], [3.256, 2.026, 21.599], [10.255, 0.556, 22.992], [0.405, 7.278, 16.17], [6.752, 2.025, 21.604], [5.001, 4.513, 23.369], [5.007, 6.954, 23.42], [5.066, 8.5, 19.818], [5.008, 9.762, 23.365], [3.514, 8.53, 17.479], [6.613, 8.607, 17.629], [8.304, 6.03, 19.469], [3.336, 9.446, 19.287], [2.01, 0.411, 18.554], [10.262, 5.088, 19.302], [10.253, 4.554, 21.412], [10.25, 7.277, 21.607], [10.261, 9.805, 21.408], [8.596, 8.945, 19.386], [1.508, 9.76, 23.363], [5.05, 7.112, 17.004], [3.253, 4.554, 21.414], [3.213, 4.701, 19.347], [10.254, 2.028, 21.606], [6.614, 4.854, 19.224], [1.532, 8.661, 19.82], [3.254, 7.275, 21.609], [8.502, 4.513, 23.368], [7.001, 1.014, 18.285], [6.758, 7.273, 21.601], [1.242, 2.277, 18.096], [8.258, 7.339, 17.833], [1.633, 5.798, 19.358], [1.508, 1.701, 23.416], [3.256, 0.555, 22.99], [5.043, 2.037, 18.207], [8.5, 6.958, 23.427], [4.788, 0.461, 19.397], [3.222, 5.715, 13.356], [4.814, 5.875, 18.945], [3.26, 9.8, 21.409], [6.754, 5.807, 22.996], [8.502, 3.143, 21.894], [10.264, 3.703, 17.826], [4.399, 5.461, 16.126], [4.992, 3.376, 19.819], [4.608, 2.599, 14.904], [6.753, 0.558, 22.995], [8.503, 8.393, 21.892], [8.337, 2.989, 15.994], [1.501, 4.51, 23.368], [8.508, 9.766, 23.36], [4.313, 0.857, 16.746], [8.418, 2.466, 17.862], [1.503, 8.391, 21.892], [8.93, 7.612, 15.916], [10.194, 6.665, 17.984], [0.42, 9.144, 17.254], [5.002, 1.706, 23.422], [5.003, 3.145, 21.894], [5.007, 8.391, 21.893], [1.498, 6.952, 23.422], [6.754, 9.803, 21.411], [10.249, 5.806, 22.997], [6.577, 9.806, 19.248], [1.536, 3.279, 19.828], [1.505, 3.143, 21.892], [3.251, 5.805, 22.999], [8.353, 3.469, 19.665], [8.502, 1.706, 23.421], [6.755, 4.551, 21.413], [0.027, 9.778, 19.053], [1.22, 5.541, 15.828], [0.47, 9.658, 13.331], [6.293, 0.436, 14.926], [1.485, 1.983, 16.13], [5.358, 7.857, 15.166], [2.316, 10.239, 16.291], [6.387, 4.1, 15.468], [7.3, 9.016, 14.698], [9.962, 1.141, 18.435], [1.452, 3.843, 13.584], [3.214, 3.282, 17.81], [3.607, 8.089, 13.894], [6.857, 5.999, 17.326], [4.68, 5.067, 11.726], [2.886, 4.06, 15.485], [10.269, 3.09, 14.94], [6.452, 3.448, 17.732], [9.848, 1.016, 13.915], [1.649, 8.48, 14.977]]}, "run_times": ["melt and quench of 2 cells with the learned potential PET-MAD, 64 runs (162 atoms): 2,284 to 5,014 s each on 4 vCPUs (AMD EPYC, Intel Xeon).", "r²SCAN relaxation, 128 runs (162 atoms): 101 to 951 s each on 16 vCPUs (AMD EPYC, Intel Xeon).", "HSE06 single point, 4 runs (162 atoms): 421 to 576 s each on 16 vCPUs (AMD EPYC)."]}